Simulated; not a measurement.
{"formula": "Tl3La2NpSe6", "space_group": "C2/m", "property": "magnetic ground state among collinear orders", "method": {"name": "r²SCAN+rVV10", "program": "dft", "known_error": "On compounds of Ce, Yb and the actinides in our tests, it told rightly whether a magnet has a net moment or is an antiferromagnet in 29 of 41, and gave moments to 30 of 43 that have no magnetic order."}, "notes": ["The moments are spins alone, and a site's is that within a sphere whose radius is about 0.4 of its atom's shortest bond.", "The values with spin–orbit coupling rest on a further run, with no atom moved and the spins started along c. All the others leave it out. A small change in an actinide's spin doesn't show that the coupling matters little.", "A partly filled 5f shell has several states in r²SCAN, and a calculation can end in one that is up to 0.1 eV per atom above the lowest, with another gap and another ranking of the magnetic orders.", "The moments on neptunium are the spins alone, without the orbital moment, which opposes the spin and is usually as large or larger. The real moments on neptunium, and their order, may be quite different, or they may vanish.", "r²SCAN puts the filled 5f levels of neptunium too high and the empty ones too low, so the real gap may be much wider than r²SCAN's.", "With spin–orbit coupling a gap in r²SCAN+rVV10 is usually too narrow, so it needn't be nearer the real one than the gap without."], "caution": "Some of these results are doubtful; see the notes after them.", "values": {"magnetic_order": "antiferromagnetic", "kind_of_order_is_decided_in_this_method": true, "net_moment_μB_per_formula_unit": 0.0, "site_moments_μB": {"Np": [3.71, -3.71]}, "with_spin_orbit": {"sizes_of_spin_moments_μB": {"Np": 3.56}}, "without_it_on_the_same_k_points": {"sizes_of_spin_moments_μB": {"Np": 3.71}}, "list_of_orders": [{"order": "spins opposed in half of the Np–Np pairs at 7.53 Å and all at 8.01 Å", "energy_meV_per_magnetic_atom": -1.0}, {"order": "the ground state's order (spins opposed in all of the Np–Np pairs at 7.53 Å and all at 8.01 Å)", "energy_meV_per_magnetic_atom": -0.9}, {"order": "spins opposed in half of the Np–Np pairs at 7.53 Å and none at 8.01 Å", "energy_meV_per_magnetic_atom": -0.9}, {"order": "spins opposed in all of the Np–Np pairs at 7.53 Å and none at 8.01 Å", "energy_meV_per_magnetic_atom": -0.5}, {"order": "parallel spins", "energy_meV_per_magnetic_atom": 0}]}, "structure": {"cell": {"a": 7.532, "b": 13.044, "c": 8.011, "beta": 108.26}, "sites": [["Tl", "2a", 0, 0, 0], ["Tl", "4g", 0, 0.3327, 0], ["La", "4h", 0, 0.1666, 0.5], ["Np", "2d", 0, 0.5, 0.5], ["Se", "4i", 0.2443, 0, 0.7145], ["Se", "8j", 0.2345, 0.3364, 0.7126]], "relaxed_in": "r²SCAN+rVV10", "starting_structure": "a calculated one from the Alexandria database"}, "ground_state": {"method": "r²SCAN+rVV10", "program": "dft", "energy_above_hull_meV_per_atom": 0}, "notes_on_the_results": {"notes": ["By their coarse meshes of k-points, the list's energies can be several meV off.", "Spins are opposed in 2/3 of the Np–Np pairs at 7.53 Å and in all at 8.01 Å. With its spins parallel, the net moment is 4.00 μB per formula unit, which counts the spin outside the spheres too. The spins lie 7.5 Å or more apart and hardly couple, so they would be paramagnetic at all but the lowest temperatures.", "This is the lowest state found from six collinear starts. The list's distances and energies, per Np, are from rougher runs with fewer k-points, on the structure relaxed from parallel spins. With the full k-points, and relaxed only where that promised a gain, this state lies 0.9 meV per Np below parallel spins. Relaxing this order promised next to no gain, so its structure is the one to which the parallel start relaxed. The order that is lowest in the list ends 0.1 meV per Np above this one. The list leaves out further states, from −0.1 up.", "The ground state's band edges weren't searched for again with spin–orbit coupling, so its gap with that may be too wide."]}}